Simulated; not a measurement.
{"formula": "K3ErSi3O8(OH)2", "space_group": "Pnma", "property": "point defect", "of": {"defect": "Er vacancy"}, "method": {"name": "r²SCAN supercell at one k-point, searched from several starting structures in PBEsol, corrected for its size, and set against HSE06's band edges", "program": "VASP 6.6.1, with our DFT code for the band edges and the permittivity, and pydefect 0.10.1 for the correction"}, "notes": ["Charges from +3 to −3 were calculated, in a supercell of 152 atoms whose images lie 11.7 Å apart. There, at one mean-value k-point, away from Γ, VASP relaxed 56 defect structures with PBEsol, and then, with r²SCAN, the best at each charge that the defect held. A relaxation stops, often at its first step in the second functional, once it is predicted to gain under 4 meV more in the first or 8 meV in the second, and that gain is counted. One that runs out of steps may have up to 50 meV left. The size correction (after Kumagai and Oba) uses a static permittivity of 6.5 to 12.2 by axis.", "Only the nearest neighbours are listed, so longer bonds may be left out.", "The remaining notes are on the crystal's structure and ground state.", "Er is calculated as trivalent, with its 4f electrons held in the core, so their moment and levels are left out. Its PAW file is pslibrary's, regenerated with an added f projector that was set by agreement with VASP.", "The gap in r²SCAN is usually too narrow, but the 4f levels that are left out, above all Pr's and Tb's, can really lie inside a wide gap, and make the real one narrower still."], "caution": "Some of these results are doubtful; see the notes after them.", "values": {"stable_charges": null, "transition_levels": null, "formation_energy_with_fermi_level_at_valence_band_top_eV": null, "formation_energy_with_fermi_level_in_mid_gap_eV": null}, "structure": {"cell": {"a": 13.141, "b": 13.466, "c": 5.846}, "sites": [["K", "4c", 0.1273, 0.25, 0.0815], ["K", "8d", 0.1379, 0.0151, 0.4135], ["Er", "4c", 0.4596, 0.25, 0.9135], ["H", "8d", 0.0713, 0.0619, 0.8859], ["Si", "4c", 0.2474, 0.25, 0.5853], ["Si", "8d", 0.0986, 0.6035, 0.9126], ["O", "4c", 0.1261, 0.25, 0.5756], ["O", "4c", 0.2962, 0.25, 0.8351], ["O", "8d", 0.0313, 0.6307, 0.1354], ["O", "8d", 0.0429, 0.6305, 0.6765], ["O", "8d", 0.1305, 0.0166, 0.9133], ["O", "8d", 0.2128, 0.6532, 0.9336]], "relaxed_in": "r²SCAN", "starting_structure": "a calculated one from the Materials Project"}, "ground_state": {"method": "r²SCAN", "program": "our DFT code", "energy_above_hull_meV_per_atom": 0, "magnetic_order_without_4f_moments": "none"}, "notes_on_the_results": {"notes": ["The band edges are HSE06's, by our DFT code, 6.5 eV apart. Aligned by the mean electrostatic potential, HSE06's valence-band top lies 0.81 eV below r²SCAN's, and its conduction-band bottom 0.24 eV above r²SCAN's, whose gap is 5.49 eV with the supercell's settings. The 4f electrons of Er are held in the core, so any band edge, level or trapping that they would bring is left out. Unless it is said below, a deep level stays put while those edges move, so its depth changes by that edge's shift.", "The defect's levels aren't settled, since at a charge of +2 a run didn't finish or didn't settle.", "The study goes on without counting those runs of the defect, so none of the numbers below is settled. That leaves no calculated state at a charge of +2, though one there may be stable. It may lie far lower, so any formation energy below may be far too high, and any charge beyond those that were calculated is a guess. As the Fermi level rises through the gap, the defect's charge goes from +3 to −1, then −2, then −3. (+3/−1) isn't settled: at a charge of +2, a state that holds its electron may be missing. The charge of +3 may not be stable at all, since the state at a charge of 0 may lie lower. The charge of −1 may not be stable at all, since the state at a charge of +1 may lie lower. (−1/−2) isn't settled: it comes out 1.59 eV above the valence-band top and 4.95 eV below the conduction-band bottom, but would move towards the trapped hole's level by as much as that one is too deep. The crossing (−1/−3) doesn't depend on that, and lies 2.56 eV above the valence-band top. (−2/−3) lies 3.54 eV above the valence-band top and 2.99 eV below the conduction-band bottom: its hole traps itself on a single O (one with 3 K and 1 Si neighbours). That comes from the closed shell's own orbital, counted from the band edge, which avoids the self-interaction that spreads such a carrier. This level moves with that edge, so HSE06's shift is no part of its depth.", "At a charge of −3, one K atom nearby moves 1.0 Å towards the site, and then has 4 O at 2.55 to 2.76 Å, while 2 other K atoms move 0.5 to 1.0 Å towards the site. At a charge of −1, one O atom nearby moves 1.0 Å, and then has 1 O at 1.50 Å and 1 Si at 1.69 Å, while 2 other O atoms move 0.6 to 0.8 Å. At a charge of +3, one O atom nearby moves 2.4 Å, into the empty site, and then has 2 O at 1.31 to 1.53 Å, while one other O atom moves 1.9 Å, and 4 atoms have between them formed 3 O–O bonds of 1.31 to 1.53 Å. At a charge of −2 the defect has the trapped hole. 82% of its orbital is on one O, with 10% on another O nearby. The first O's bond to Si, of 1.57 Å, lengthens by 0.07 Å, and its 3 bonds to K, of 2.51 to 2.75 Å, lengthen by between 0.09 and 0.86 Å.", "Formation energy, not settled: 3.96 eV with the Fermi level in mid-gap (6.68 eV at the valence-band top and −5.56 eV at the conduction-band bottom), under the conditions of growth that favour the defect most, with a chemical potential, counted from the element at 0 K, of −9.30 eV for Er, in equilibrium with O₂ gas at 1000 K and 1 bar, solid KHSiO₃ from the Materials Project and solid K₂Si₂O₅ from the Materials Project. Under the conditions that favour it least, it costs 2.33 eV more. Where the energy is below zero, the defect would form until it had moved the Fermi level.", "At a charge of −2 the defect can capture an electron from the conduction-band bottom, which frees 2.99 eV. Its luminescence isn't settled, since its levels aren't, so these numbers are only for information. The atoms then move, by 8.6 amu^½ Å in mass-weighted distance, and give 1.60 eV to phonons, so the emission peaks at 1.39 eV. Of that relaxation, 0.38 eV is the correction for the cell's size, mostly for the ions' polarisation beyond it. The motion and its forces are only those within the cell. By the forces that set off that motion, the phonons' mean energy is 82 meV, and so the Huang–Rhys factor is 19. That makes the band 0.86 eV wide at half its height in the cold, and 0.89 eV at 300 K. The two states' parabolas cross 0.30 eV up, which is the classical barrier to capture without light. Any error in HSE06's gap passes into these energies.", "At a charge of +3, +2 and +1 at least one starting structure didn't settle, or rearranged the whole cell, and is left out. At a charge of −1 or above, the vacancy's holes can bond the anions around it in many ways. So further starting structures brought those anions together, or moved one towards the empty site. The most promising new structures, if any, were also relaxed in r²SCAN, and count where it finds them clearly lower. A still lower one isn't ruled out.", "These further numbers aren't settled. States at a charge of +1 and 0 aren't counted, since this method can't put a further, loosely held hole on the same footing as the trapped first one. If they are counted, then by r²SCAN's own states, at +3, +1, 0, −1, −2 and −3, without the trapped one, (+1/0) lies 0.96 eV above the valence-band top, and (0/−1) lies 1.79 eV above the valence-band top. With a calculated band mass of 0.48 free-electron masses, a hydrogen-like model would bind the electron at a charge of +2 by roughly 0.86 eV, though it doesn't hold for so tight an orbit."], "on_the_method": {"known_error": "This sort of defect wasn't checked systematically, but donors' levels deeper than 0.1 eV were 0.4 eV from measured ones on average, and anion vacancies' 0.6 eV; formation energies were 0.5 eV off for Schottky and Frenkel pairs, nearly all in halides, and a like calculation of neutral oxygen vacancies was 0.8 eV off."}}, "run_times": {"this_property": ["Our DFT code, r²SCAN single point (76 atoms, 8 k-points): 34 s on 4 vCPUs (AMD EPYC).", "Our DFT code, HSE06 single point (76 atoms, 6 k-points): 3.7 min on 32 vCPUs (AMD EPYC).", "Our DFT code, r²SCAN single point with band energies (76 atoms, 45 k-points, bands at 4 k-points): 25 s on 16 vCPUs (AMD EPYC).", "Our DFT code, r²SCAN DFPT Γ-point phonons, permittivity and Born charges with their ground state (76 atoms, 8 k-points): 67 min on 16 vCPUs (AMD EPYC).", "pydefect, finite-size charge corrections, 67 runs: 2 to 6 s each on 4 vCPUs, summing to 3.3 min.", "Its runs, timed or not, include those on the perfect crystal, and any on an element, but not those behind its hull of competing phases."]}}